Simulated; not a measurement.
{"series": "Reduction of W(V) with n × chloride, at a net charge of 0, to W(IV), with no proton", "what_changes": "the number of ligands, n", "about": "These values are gathered from the members' own records, and the series may have further members that aren't given here. A pair of members is compared in the methods that have both. The methods disagree on it if two put it in opposite orders, each by more than any stated margin, and it's otherwise too close to tell if one is within that margin. Signs are counted likewise. A percentage is null where the mean size is within the margin. Agreement between methods doesn't show that they're right.", "quantities": [{"quantity": "standard potential against the hydrogen electrode, in V, with 12 outer waters", "methods_and_checks": ["Single points in def2-TZVPD and SMD water, with any CCSD(T) in a local approximation (DLPNO) and near its basis limit, on B3LYP-D4's structures and vibrations of the lowest forms that a learned potential proposed, at 25 °C. Any CCSD(T) has ωB97M-V's outer waters. All methods share their arrangements, which scatter by about 6 kJ/mol a solute, so small differences between members may be chance. Against 76 potentials that were measured, or follow from measured constants, ωB97M-V's values with 12 outer waters were 0.20 V off on average (34% of their mean size), with a mean error of +0.12. The other methods' average misses were: PBE0-D3(BJ) 0.19, r²SCAN-D4 0.31, CCSD(T) 0.08 (on 12). Between like-charged cases that differ only in the ion or the ligand, the 104 changes were off by 35% of their measured mean size, and 96% of the 83 of 0.2 V or more had the right sign. Within one oxidation state, the 46 changes were off by 14% of their measured mean size, and 100% of the 35 of 0.2 V or more had the right sign. The check of ωB97M-V, whose marks were 0.3 V, 50% and 85%, was passed."], "members": [{"member": "n = 1", "note": "[WOCl(OH)₂(H₂O)₂] + e⁻ ⇌ [WCl(OH)₄(H₂O)]⁻.", "ωB97M-V": -0.91, "PBE0-D3(BJ)": -0.91, "r²SCAN-D4": -1.1}, {"member": "n = 2", "note": "[WOCl₂(OH)(H₂O)₂] + e⁻ ⇌ [WCl₂(OH)₃(H₂O)]⁻.", "ωB97M-V": -0.72, "PBE0-D3(BJ)": -0.8, "r²SCAN-D4": -0.96}], "agreement": {"margin": 0.05, "all methods": {"on_each_member's_sign": {"agree": 2, "disagree": 0}, "on_each_pair's_order": {"agree": 1, "disagree": 0}}, "PBE0-D3(BJ) against ωB97M-V": {"on_each_member's_sign": {"agree": 2, "disagree": 0}, "on_each_pair's_order": {"agree": 1, "disagree": 0}, "mean_difference": -0.04, "mean_absolute_difference_as_percent_of_the_mean_size": 4.9, "mean_absolute_difference_in_changes_between_members_as_percent_of_their_mean_size": 42.1}, "r²SCAN-D4 against ωB97M-V": {"on_each_member's_sign": {"agree": 2, "disagree": 0}, "on_each_pair's_order": {"agree": 1, "disagree": 0}, "mean_difference": -0.215, "mean_absolute_difference_as_percent_of_the_mean_size": 26.4, "mean_absolute_difference_in_changes_between_members_as_percent_of_their_mean_size": 26.3}}}, {"quantity": "standard potential against the hydrogen electrode, in V, with no outer waters", "methods_and_checks": ["Single points in def2-TZVPD and SMD water, with any CCSD(T) in a local approximation (DLPNO) and near its basis limit, on B3LYP-D4's structures and vibrations of the lowest forms that a learned potential proposed, at 25 °C. Each species' form was chosen by ωB97M-V, allowing for outer waters, and so needn't be its lowest without them, or in another method. Against 76 potentials that were measured, or follow from measured constants, ωB97M-V's values with no outer waters were 0.47 V off on average (83% of their mean size), with a mean error of +0.43. The other methods' average misses were: PBE0-D3(BJ) 0.36, r²SCAN-D4 0.27, LC-ωPBE-D3(BJ) 0.44, CCSD(T) 0.29 (on 12). Between like-charged cases that differ only in the ion or the ligand, the 104 changes were off by 29% of their measured mean size, and 99% of the 83 of 0.2 V or more had the right sign. Within one oxidation state, the 46 changes were off by 18% of their measured mean size, and 100% of the 35 of 0.2 V or more had the right sign. The check of ωB97M-V, whose marks were 0.3 V, 50% and 85%, was missed."], "members": [{"member": "n = 1", "note": "[WOCl(OH)₂(H₂O)₂] + e⁻ ⇌ [WCl(OH)₄(H₂O)]⁻.", "ωB97M-V": -0.89, "PBE0-D3(BJ)": -1.12, "r²SCAN-D4": -1.27, "LC-ωPBE-D3(BJ)": -1.0}, {"member": "n = 2", "note": "[WOCl₂(OH)(H₂O)₂] + e⁻ ⇌ [WCl₂(OH)₃(H₂O)]⁻.", "ωB97M-V": -0.49, "PBE0-D3(BJ)": -0.71, "r²SCAN-D4": -0.85, "LC-ωPBE-D3(BJ)": -0.6}, {"member": "n = 5", "note": "[WCl₅(H₂O)] + e⁻ ⇌ [WCl₅(H₂O)]⁻. Its record lists a doubt.", "ωB97M-V": 1.18, "PBE0-D3(BJ)": 0.79, "r²SCAN-D4": 0.6, "LC-ωPBE-D3(BJ)": 1.12}], "agreement": {"margin": 0.05, "all methods": {"on_each_member's_sign": {"agree": 3, "disagree": 0}, "on_each_pair's_order": {"agree": 3, "disagree": 0}}, "PBE0-D3(BJ) against ωB97M-V": {"on_each_member's_sign": {"agree": 3, "disagree": 0}, "on_each_pair's_order": {"agree": 3, "disagree": 0}, "mean_difference": -0.28, "mean_absolute_difference_as_percent_of_the_mean_size": 32.8, "mean_absolute_difference_in_changes_between_members_as_percent_of_their_mean_size": 8.2}, "r²SCAN-D4 against ωB97M-V": {"on_each_member's_sign": {"agree": 3, "disagree": 0}, "on_each_pair's_order": {"agree": 3, "disagree": 0}, "mean_difference": -0.44, "mean_absolute_difference_as_percent_of_the_mean_size": 51.6, "mean_absolute_difference_in_changes_between_members_as_percent_of_their_mean_size": 10.6}, "LC-ωPBE-D3(BJ) against ωB97M-V": {"on_each_member's_sign": {"agree": 3, "disagree": 0}, "on_each_pair's_order": {"agree": 3, "disagree": 0}, "mean_difference": -0.0933, "mean_absolute_difference_as_percent_of_the_mean_size": 10.9, "mean_absolute_difference_in_changes_between_members_as_percent_of_their_mean_size": 2.4}}}]}